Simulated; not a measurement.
{"formula": "YInO3", "space_group": "P6_3cm", "property": "core-level shift in X-ray photoemission", "of": {"line": "In 3d", "reference": "indium, in space group 139"}, "method": {"name": "r²SCAN without spin–orbit coupling, with a core electron taken out of one atom in a supercell of 90 atoms, and the valence electrons relaxed (ΔSCF). Our own script subtracts the reference crystal's result", "program": "VASP 6.6.1, with our DFT code and pydefect 0.10.1 for a charged supercell's images", "known_error": "In our tests on 16 lines of oxides with a gap, 11 shifts were 0.4 to 1.5 eV above the measured ones, by 1.1 on average, and the others, which were Ti's and those of the narrow-gap Bi₂O₂Se, were up to 0.8 below them."}, "notes": ["The hole leaves the supercell charged. The screening part includes a correction of +0.47 eV for its periodic images, with the electrons' permittivity of 4.0 to 4.1 that our DFT code gives in r²SCAN.", "Counted from the valence band's top, as the known error's measurements of such crystals are too, a shift tells as much of that top as of the atom's charge. Counted from the Fermi level, as most spectra are, the line would lie higher by up to that top's real distance from the conduction band. The top is r²SCAN's, whose error differs between kinds of state, so a small shift between two crystals with unlike tops may be the functional's.", "A positive shift is a higher binding energy than the reference's. The initial-state part is from the level's depth in the ground state, and the screening part is positive where the hole is screened less well than in the reference. Satellites, vibrations and surfaces are left out.", "The level's depth is from the crystal's own cell, and the screening part from two runs of the supercell with the same settings, with the hole and without. There the hole's atom is a species of its own, and the others may have softer PAW files.", "The reference was calculated at its measured structure.", "The remaining notes are on the crystal's structure and ground state.", "The gap in r²SCAN is typically 20 to 30% too narrow, by our tests."], "caution": "The crystal's structure or ground state is in some doubt; see the notes after the results.", "structure": {"cell": {"a": 6.288, "c": 12.27}, "sites": [["Y", "2a", 0, 0, 0], ["Y", "4b", "1/3", "2/3", 0.0356], ["In", "6c", 0.3334, 0, 0.2702], ["O", "2a", 0, 0, 0.3022], ["O", "4b", "1/3", "2/3", 0.2422], ["O", "6c", 0.3059, 0, 0.0991], ["O", "6c", 0.3622, 0, 0.4397]], "relaxed_in": "r²SCAN", "starting_structure": "a measured one from the Crystallography Open Database"}, "values": {"binding_energy_from_the_valence_band_top_eV": 442.6, "binding_energy_shift_eV": -1.3, "initial_state_part_eV": -3.01, "screening_part_eV": 1.71, "counted_from": "the valence band's top", "reference_counted_from": "the Fermi level"}, "ground_state": {"method": "r²SCAN", "program": "our DFT code", "energy_above_hull_meV_per_atom": 4, "magnetic_order": "none"}, "notes_on_the_results": {"notes": ["The remaining notes are on the crystal's structure and ground state.", "Learned potentials relaxed some other structures of this formula and put them higher, and DFT didn't calculate them, so one may still be lower."]}, "run_times": {"this_property": ["Our DFT code, r²SCAN DFPT permittivity and Born charges with their ground state (30 atoms, 75 k-points, further k-points of its own for the field's response): 22 s on 16 vCPUs (AMD EPYC).", "pydefect, image-charge correction: 1 s on 4 vCPUs (AMD EPYC).", "Its runs, timed or not, include those on its reference."]}}